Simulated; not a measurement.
{"formula": "Nb3Te", "space_group": "Pm-3n", "property": "orbital make-up of the electronic states", "method": {"name": "r²SCAN, with Löwdin's projections of the states", "program": "our DFT code", "known_error": "In our tests on 61 crystals, our DFT code and VASP agreed within 0.05 eV on a centre and 1 point on a share nine times in ten, but another choice of orbitals often changes a share by 10 to 60% of itself, and typically moves a centre by 0.1 eV, or by 0.3 for an early metal's d and 0.7 for a metal's p."}, "notes": ["Our DFT code projects the states on free atoms' orbitals, made orthogonal by Löwdin's method, and our own script averages over energy, so counts and shares are approximate.", "A shell's centre is the mean energy of the middle 80% of its filled states, over all its element's atoms, and its marks are the means around their 10% and 90% points. Its count includes its share of the bonds, so a formally empty shell has one too.", "Energies are from the Fermi level, and states are counted down to −17 eV. A shell may have gaps between its marks, so its centre is a mean and needn't be a level. Weight in a distant band can pull a mark far out, and the centre too.", "Densities of states are of both spins, and are converged to about 5%, except beside narrow peaks and in dips. Those at the Fermi level are averaged over about 0.1 eV, so beside a steep edge they take in its tail.", "The rest of the states lies in shells that aren't named, such as most elements' outer s, or in no orbital, as between the atoms. Most metals' empty p shells aren't projected on, so their neighbours' counts and shares take in part of that weight.", "These states are calculated without spin–orbit coupling, which would split Te 5p.", "The remaining notes are on the crystal's structure and ground state.", "The measured crystal that matches it was made under high pressure, and may be only metastable at normal pressure."], "structure": {"cell": {"a": 5.269}, "sites": [["Nb", "6c", 0.25, 0, 0.5], ["Te", "2a", 0, 0, 0]], "relaxed_in": "r²SCAN", "starting_structure": "a measured one from the Crystallography Open Database"}, "values": {"filled_shells": {"Nb 4d": {"electrons_per_atom": 4.5, "centre_eV": -2.35, "lower_mark_eV": -5.7, "upper_mark_eV": -0.8}, "Te 5s": {"electrons_per_atom": 1.5, "centre_eV": -13.68, "lower_mark_eV": -14.0, "upper_mark_eV": -10.9}, "Te 5p": {"electrons_per_atom": 3.8, "centre_eV": -5.92, "lower_mark_eV": -6.9, "upper_mark_eV": -3.5}}, "states_at_the_fermi_level_per_eV_per_atom": 0.51, "mean_states_per_eV_per_atom_in_ranges_from_the_fermi_level": {"−1.5 to 0 eV": 0.8, "−0.3 to 0 eV": 0.49, "0 to 0.3 eV": 0.58, "0 to 1.5 eV": 0.64}, "shares_at_the_fermi_level_percent": {"Nb 4d": 86, "Te 5p": 4, "Te 5s": 2, "the rest": 7}, "states_at_the_fermi_level_per_eV_per_atom_of_its_element": {"Nb 4d": 0.58, "Te 5s": 0.04, "Te 5p": 0.087}}, "ground_state": {"method": "r²SCAN", "program": "our DFT code", "energy_above_hull_meV_per_atom": 29, "magnetic_order": "none"}, "notes_on_the_results": {"notes": ["Within 1.5 eV of the Fermi level the density of states, per eV and atom and averaged over about 0.1 eV, is highest (1.34) at −1.15 eV. Within 1.5 eV of the Fermi level it is lowest (0.27) at −0.50 eV."]}, "run_times": {"this_property": ["Our DFT code, r²SCAN single point with density of states (8 atoms, 7×7×7 k-mesh, 13×13×13 k-mesh for the density of states): 15 s on 4 vCPUs (AMD EPYC)."]}}